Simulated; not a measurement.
{"formula": "Ag2GeS3", "space_group": "Cmc2_1", "property": "the band gap as a Kohn–Sham gap plus an explicit derivative discontinuity", "method": {"name": "the GLLB-SC potential, starting from the crystal as relaxed in r²SCAN", "program": "GPAW 26.7.0", "run_in": "GLLB-SC", "in_general": "Kuisma and colleagues' potential (2010) models exact exchange, and jumps when an electron is added. It runs self-consistently on the ground state's structure, in any antiferromagnetic order, without spin–orbit coupling. Against measured gaps (Tran and Blaha's list, 2017), at measured cells, ours err by 0.35 eV without bias for 29 common s–p semiconductors. They average 0.8 eV too high for 19 wide-gap insulators, and 0.9 too low for four copper(I) compounds. GPAW gives the levels and the discontinuity, and our own scripts find the band edges. Any check in JDFTx uses pseudopotentials from an atomic solver of our own, since it can't read GPAW's files."}, "structure": {"cell": {"a": 11.814, "b": 7.04, "c": 6.451}, "sites": [["Ag", "8b", 0.1549, 0.1475, 0], ["Ge", "4a", 0, 0.3407, 0.4713], ["S", "4a", 0, 0.3592, 0.8348], ["S", "8b", 0.1565, 0.1956, 0.3889]], "relaxed_in": "r²SCAN", "starting_structure": "a calculated one from the Materials Project"}, "values": {"band_gap_in_GLLB-SC_in_eV": 1.51, "excess_of_the_least_direct_gap_over_the_band_gap_in_GLLB-SC_in_eV": 0.14}, "notes_on_the_results": {"notes": ["Band gap in GLLB-SC, by GPAW, on the structure that r²SCAN gave: 1.51 eV, indirect, from a point near k = (1, 0.22, 0.04) to Γ. The least direct gap is 1.65 eV, at Γ. Here k is in the reciprocal axes of the conventional cell.", "The Kohn–Sham levels lie 1.06 eV apart, and the derivative discontinuity raises the empty ones by 0.45 eV.", "Band gap in r²SCAN itself, by our DFT code in the ground state: 0.94 eV, indirect, from a point near k = (1, 0.22, 0) to Γ."]}, "run_times": {"this_calculation": ["GPAW, GLLB-SC ground state and band-edge search (12 atoms, 72 k-points): 2.7 min on 16 vCPUs (AMD EPYC)."]}}